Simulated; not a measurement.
{"material": "Ba on AlGaSb₂(110)", "family": "semiconductors under one contact", "design": {"semiconductor": "AlGaSb2", "face": "(110)", "contact": "Ba"}, "name": "Ba on AlGaSb₂(110)", "semiconductor": "AlGaSb2", "semiconductor_face": "(110)", "contact": "Ba", "contact_structure": "bcc", "contact_space_group": "Im-3m", "spin": "none, so any magnetic order is left out", "terminating_element": null, "segregated_element": null, "method": "Periodic cells of alternating semiconductor and contact, each with two interfaces and its own orientation of the contact, which takes the strain. The learned potential PET-MAD chose each cell's endings and arrangement. Our DFT code then relaxed all but the semiconductor's middle in r²SCAN (PAW, 480 eV). A barrier joins r²SCAN's Fermi level to the bulk's HSE06 band edges through the electrostatic potential in that middle, with spin–orbit coupling in the valence edge. It and the interface energy are means of the cell's two interfaces. The interface energy is against the bulk semiconductor and the strained contact, whose strain energy is the learned potential's, at the chemical potentials given, which are in the middle of any range that is left free, and against the pure element for any added atoms. That with no reservoir has each cell at the potentials that favour it least, of those that the two crystals allow with the difference between the two mixed elements held as given. A relaxation has settled once its forces are under 0.12 eV/Å and the next step promises under 0.03 eV, or once they are under 0.35 eV/Å and two steps have gained under 0.03 eV.", "check_against_measurements": {"summary": "The calculated electron barriers were compared with 84 published values, for cleanly laid metals and a few silicides on 16 semiconductors, and their difference between two semiconductors under one contact was 0.42 eV off (root mean square), or 0.38 eV without two partly finished cases. Diamond, SiC, GaN and ZnO were then set aside, as their barriers had been 0.6 to 1.2 eV off in separate checks of changing the contact, and on the other eleven it was 0.30 eV off, against 0.58 eV for predicting none, with barriers that were 0.16 eV too low on average, and nearly 0.4 eV on ZnS, ZnTe and CdTe. The difference between two contacts on one III–V crystal was worse than predicting none, and so was that between two nitrides or other such compounds on Si or Ge. On Ge, counting a later comparison, six of the seven contacts that were calculated under 0.35 eV measure 0.49 to 0.60. The ordered alloys, InAs, GaSb, AlSb, AlP, BP, BAs, BeTe, CdSe, the polar faces of CdS, compound contacts on any of these but Si and Ge, hole barriers, interface energies and the effect of changing the face are unchecked.", "properties": {"electron barrier": {"bar": "missed, with an error in a change of 0.42 eV, against a bar of 0.40 and 1.50 for predicting no change, once two partly finished cases are counted", "least_change_taken_as_resolved": "0.45 eV"}}, "failed": {"a barrier's change between two contacts on one III–V crystal": "an error in a change of 0.22 eV, against a bar of 0.40 and 0.17 for predicting no change", "a barrier's change between two nitrides or other such compounds on Si or Ge": "an error in a change of 0.36 eV, against a bar of 0.40 and 0.26 for predicting no change"}}, "notes": ["every interface is clean and at 0 K; the search lets the outer 3 to 4 Å of each crystal mix, which for a reactive metal can take up most or all of the contact, as that may be only 11 Å thick", "the search is short and can miss the lowest arrangement, and the barriers have no image lowering or band bending", "the k-mesh is shifted to leave out the zone's centre, so states at a band's very edge aren't sampled; a negative barrier means that the Fermi level lies in the band, and its size is rough", "VASP supplied the band edges' small steps from the k-mesh to the true extrema, and the spin–orbit shift", "the two mixed elements' chemical potentials differ as the energies of formation of AlSb and GaSb do, or as nearly as the contact allows", "AlGaSb₂ is an ordered crystal, which stands for the alloy with equal parts", "a parent compound's calculated gap is 0.2 to 0.4 eV too narrow, so this crystal's is probably narrower than the real alloy's"], "caution": "Some of these results are doubtful; see the notes after them.", "electron_barrier_eV": 0.27, "hole_barrier_eV": 0.58, "hse06_band_gap_eV": 0.85, "interface_energy_J_per_m2": -1.98, "interface_energy_with_no_reservoir_J_per_m2": -1.9, "values_are": "means over the cells", "cells_without_a_result": 0, "barrier_standard_error_eV": 0.13, "barrier_standard_error_is": "from these cells' scatter", "chemical_potentials_against_the_elements_eV": {"Al": -0.3, "Ga": -0.23, "Sb": -0.23, "Ba": 0.0}, "cells": [{"contact_face": "(110)", "contact_strains_percent": [5.4, 5.2], "area_angstrom2": 80.4, "formula": "Al18Ba21Ga18Sb40", "electron_barrier_eV": 0.4, "hole_barrier_eV": 0.45, "interface_energy_J_per_m2": -2.06, "rough_electron_barriers_at_the_semiconductors_upper_and_lower_faces_from_the_field_in_its_middle_eV": [0.25, 0.54], "k_mesh": [4, 4, 1], "largest_force_eV_per_angstrom": 0.055, "relaxation_settled": true, "thickest_mixed_layer_angstrom": 5.1, "contact_atoms": 21, "contact_atoms_over_3.6_angstrom_from_the_semiconductors": 3, "structure_from_the_learned_potential": {"lattice_angstrom": [[4.358, 6.152, 0.0], [-8.716, 6.152, 0.0], [-2.771, 1.584, 41.641]], "species": ["Sb", "Sb", "Sb", "Ga", "Ba", "Ba", "Ba", "Al", "Ba", "Ba", "Sb", "Sb", "Al", "Sb", "Al", "Sb", "Ga", "Ga", "Sb", "Ga", "Sb", "Sb", "Al", "Sb", "Al", "Sb", "Al", "Ga", "Sb", "Ga", "Sb", "Ga", "Sb", "Sb", "Al", "Sb", "Al", "Sb", "Al", "Ga", "Sb", "Ga", "Sb", "Ga", "Sb", "Sb", "Al", "Sb", "Al", "Sb", "Al", "Ga", "Sb", "Ga", "Sb", "Ga", "Sb", "Al", "Sb", "Al", "Sb", "Al", "Sb", "Ga", "Sb", "Ga", "Sb", "Sb", "Ga", "Al", "Al", "Sb", "Al", "Sb", "Sb", "Ga", "Ga", "Ba", "Ba", "Ba", "Ba", "Sb", "Sb", "Sb", "Sb", "Ba", "Ba", "Ba", "Ba", "Ba", "Ba", "Ba", "Ba", "Ba", "Ba", "Ba", "Ba"], "cartesian_positions_angstrom": [[-1.085, 2.336, -15.564], [-5.321, 9.547, -14.503], [-0.632, 7.528, -14.05], [-5.052, 6.732, -13.77], [-2.124, 4.571, -12.906], [-2.43, 10.147, -12.566], [2.293, 6.28, -12.598], [-4.071, 7.0, -11.48], [-7.176, 8.155, -11.232], [-0.686, 7.771, -10.49], [-4.415, 11.23, -10.036], [-4.146, 4.816, -9.976], [-1.924, 2.996, -10.005], [0.21, 4.65, -9.91], [-4.159, 8.691, -9.45], [-6.413, 7.807, -7.743], [-8.705, 6.228, -7.665], [0.024, 6.09, -7.66], [-2.2, 1.624, -7.66], [-4.433, 6.044, -7.602], [-2.326, 7.681, -7.566], [-4.358, 4.62, -5.448], [-2.179, 9.228, -5.448], [-4.358, 10.772, -5.448], [2.179, 3.076, -5.448], [0.0, 4.62, -5.448], [-2.179, 3.076, -5.448], [-4.358, 6.152, -3.269], [-2.179, 7.684, -3.269], [4.358, 6.152, -3.269], [-6.537, 7.684, -3.269], [0.0, 6.152, -3.269], [2.179, 7.684, -3.269], [-4.358, 4.62, -1.09], [-2.179, 9.228, -1.09], [-4.358, 10.772, -1.09], [2.179, 3.076, -1.09], [0.0, 4.62, -1.09], [-2.179, 3.076, -1.09], [-4.358, 6.152, 1.09], [-2.179, 7.684, 1.09], [4.358, 6.152, 1.09], [-6.537, 7.684, 1.09], [0.0, 6.152, 1.09], [2.179, 7.684, 1.09], [-4.358, 4.62, 3.269], [-2.179, 9.228, 3.269], [-4.358, 10.772, 3.269], [2.179, 3.076, 3.269], [0.0, 4.62, 3.269], [-2.179, 3.076, 3.269], [-4.358, 6.152, 5.448], [-2.179, 7.684, 5.448], [4.358, 6.152, 5.448], [-6.537, 7.684, 5.448], [0.0, 6.152, 5.448], [2.179, 7.684, 5.448], [2.183, 3.152, 7.55], [-4.365, 4.557, 7.584], [-2.197, 9.205, 7.64], [-0.026, 4.622, 7.662], [-2.182, 3.049, 7.628], [-4.341, 10.808, 7.663], [-4.394, 6.137, 9.686], [-6.488, 7.764, 9.685], [0.034, 0.11, 9.822], [-2.173, 7.627, 9.816], [2.131, 7.708, 9.85], [0.014, 6.051, 9.939], [-6.263, 9.193, 11.9], [-2.359, 3.128, 12.014], [-4.355, 11.107, 12.133], [-2.606, 8.831, 12.15], [-4.471, 4.996, 12.109], [0.073, 4.447, 12.228], [-4.71, 7.651, 13.236], [-0.156, 8.573, 13.304], [1.958, 6.35, 14.702], [-2.153, 5.811, 14.579], [0.919, 2.41, 15.051], [-2.467, 10.772, 14.919], [-4.51, 7.891, 15.961], [0.351, 9.248, 15.985], [0.083, 4.999, 17.486], [0.388, 0.177, 17.67], [-5.818, 9.709, 18.478], [-1.953, 2.387, 18.536], [-1.754, 7.671, 18.164], [-5.158, 5.47, 18.377], [0.23, 5.242, 21.319], [-3.994, 3.681, 22.584], [-3.763, 8.196, 21.899], [-8.142, 6.558, 21.294], [-1.79, 6.726, 25.49], [-6.77, 5.252, 25.328], [-5.977, 9.427, 25.243], [-1.466, 1.791, 25.564]]}, "structure_relaxed_in_r2scan": {"lattice_angstrom": [[4.358, 6.152, 0.0], [-8.716, 6.152, 0.0], [-2.794, 1.533, 41.718]], "species": ["Sb", "Sb", "Sb", "Ga", "Ba", "Ba", "Ba", "Al", "Ba", "Ba", "Sb", "Sb", "Al", "Sb", "Al", "Sb", "Ga", "Ga", "Sb", "Ga", "Sb", "Sb", "Al", "Sb", "Al", "Sb", "Al", "Ga", "Sb", "Ga", "Sb", "Ga", "Sb", "Sb", "Al", "Sb", "Al", "Sb", "Al", "Ga", "Sb", "Ga", "Sb", "Ga", "Sb", "Sb", "Al", "Sb", "Al", "Sb", "Al", "Ga", "Sb", "Ga", "Sb", "Ga", "Sb", "Al", "Sb", "Al", "Sb", "Al", "Sb", "Ga", "Sb", "Ga", "Sb", "Sb", "Ga", "Al", "Al", "Sb", "Al", "Sb", "Sb", "Ga", "Ga", "Ba", "Ba", "Ba", "Ba", "Sb", "Sb", "Sb", "Sb", "Ba", "Ba", "Ba", "Ba", "Ba", "Ba", "Ba", "Ba", "Ba", "Ba", "Ba", "Ba"], "cartesian_positions_angstrom": [[-1.079, 2.36, -15.636], [-5.38, 9.508, -14.507], [-0.593, 7.516, -14.081], [-5.081, 6.736, -13.768], [-2.099, 4.547, -12.922], [-2.465, 10.141, -12.592], [2.336, 6.288, -12.609], [-4.058, 6.974, -11.499], [-7.193, 8.157, -11.2], [-0.714, 7.757, -10.503], [-4.401, 11.192, -10.02], [-4.151, 4.792, -9.967], [-1.93, 2.996, -9.988], [0.214, 4.642, -9.849], [-4.145, 8.649, -9.459], [-6.422, 7.79, -7.724], [-8.703, 6.219, -7.663], [0.02, 6.108, -7.636], [-2.197, 1.616, -7.65], [-4.428, 6.042, -7.608], [-2.323, 7.666, -7.559], [-4.358, 4.62, -5.448], [-2.179, 9.228, -5.448], [-4.358, 10.772, -5.448], [2.179, 3.076, -5.448], [0.0, 4.62, -5.448], [-2.179, 3.076, -5.448], [-4.358, 6.152, -3.269], [-2.179, 7.684, -3.269], [4.358, 6.152, -3.269], [-6.537, 7.684, -3.269], [0.0, 6.152, -3.269], [2.179, 7.684, -3.269], [-4.358, 4.62, -1.09], [-2.179, 9.228, -1.09], [-4.358, 10.772, -1.09], [2.179, 3.076, -1.09], [0.0, 4.62, -1.09], [-2.179, 3.076, -1.09], [-4.358, 6.152, 1.09], [-2.179, 7.684, 1.09], [4.358, 6.152, 1.09], [-6.537, 7.684, 1.09], [0.0, 6.152, 1.09], [2.179, 7.684, 1.09], [-4.358, 4.62, 3.269], [-2.179, 9.228, 3.269], [-4.358, 10.772, 3.269], [2.179, 3.076, 3.269], [0.0, 4.62, 3.269], [-2.179, 3.076, 3.269], [-4.358, 6.152, 5.448], [-2.179, 7.684, 5.448], [4.358, 6.152, 5.448], [-6.537, 7.684, 5.448], [0.0, 6.152, 5.448], [2.179, 7.684, 5.448], [2.178, 3.133, 7.563], [-4.372, 4.567, 7.578], [-2.196, 9.202, 7.641], [-0.023, 4.626, 7.659], [-2.187, 3.051, 7.628], [-4.348, 10.804, 7.652], [-4.394, 6.133, 9.686], [-6.509, 7.736, 9.69], [0.022, 0.077, 9.814], [-2.179, 7.622, 9.817], [2.137, 7.696, 9.834], [0.011, 6.055, 9.93], [-6.318, 9.178, 11.907], [-2.357, 3.094, 12.021], [-4.375, 11.068, 12.122], [-2.617, 8.834, 12.152], [-4.408, 4.982, 12.089], [0.054, 4.445, 12.214], [-4.704, 7.707, 13.247], [-0.18, 8.539, 13.281], [1.957, 6.347, 14.671], [-2.155, 5.847, 14.553], [0.884, 2.446, 15.092], [-2.419, 10.81, 14.905], [-4.552, 7.927, 15.942], [0.394, 9.25, 15.954], [0.1, 5.031, 17.538], [0.397, 0.163, 17.688], [-5.788, 9.692, 18.506], [-1.962, 2.382, 18.527], [-1.789, 7.713, 18.165], [-5.101, 5.45, 18.379], [0.226, 5.315, 21.202], [-4.043, 3.722, 22.606], [-3.762, 8.211, 21.944], [-8.067, 6.532, 21.282], [-1.78, 6.734, 25.505], [-6.793, 5.257, 25.425], [-5.989, 9.414, 25.266], [-1.392, 1.874, 25.532]]}}, {"contact_face": "(110)", "contact_strains_percent": [-0.7, -0.9], "area_angstrom2": 107.2, "formula": "Al24Ba32Ga24Sb52", "electron_barrier_eV": 0.14, "hole_barrier_eV": 0.71, "interface_energy_J_per_m2": -1.89, "rough_electron_barriers_at_the_semiconductors_upper_and_lower_faces_from_the_field_in_its_middle_eV": [0.08, 0.2], "k_mesh": [4, 2, 1], "largest_force_eV_per_angstrom": 0.116, "relaxation_settled": true, "thickest_mixed_layer_angstrom": 5.8, "contact_atoms": 32, "contact_atoms_over_3.6_angstrom_from_the_semiconductors": 4, "structure_from_the_learned_potential": {"lattice_angstrom": [[8.716, 0.0, 0.0], [0.0, 12.304, 0.0], [0.365, 0.84, 43.979]], "species": ["Ga", "Ga", "Sb", "Sb", "Ba", "Ba", "Sb", "Ba", "Ba", "Sb", "Ga", "Ba", "Ba", "Sb", "Sb", "Ba", "Sb", "Al", "Sb", "Al", "Al", "Al", "Sb", "Ga", "Ga", "Sb", "Sb", "Ga", "Sb", "Ga", "Sb", "Al", "Sb", "Al", "Sb", "Al", "Sb", "Al", "Ga", "Sb", "Ga", "Sb", "Ga", "Sb", "Ga", "Sb", "Sb", "Al", "Sb", "Al", "Sb", "Al", "Sb", "Al", "Ga", "Sb", "Ga", "Sb", "Ga", "Sb", "Ga", "Sb", "Sb", "Al", "Sb", "Al", "Sb", "Al", "Sb", "Al", "Ga", "Sb", "Ga", "Sb", "Ga", "Sb", "Ga", "Sb", "Sb", "Al", "Al", "Al", "Sb", "Sb", "Sb", "Al", "Ga", "Sb", "Sb", "Ga", "Sb", "Ga", "Ga", "Sb", "Al", "Al", "Sb", "Sb", "Al", "Al", "Sb", "Ba", "Sb", "Ba", "Ba", "Ba", "Sb", "Ba", "Ba", "Ba", "Sb", "Sb", "Ga", "Sb", "Ba", "Ba", "Ba", "Ba", "Ba", "Ba", "Ba", "Ba", "Ba", "Ba", "Ba", "Ba", "Ba", "Ba", "Ba", "Ba", "Ba", "Ba"], "cartesian_positions_angstrom": [[6.24, -0.444, -16.383], [3.8, 0.413, -15.231], [2.246, 8.006, -15.083], [6.409, 6.57, -14.663], [5.16, 9.825, -13.863], [3.784, 3.993, -13.875], [6.161, 1.227, -14.051], [1.187, 10.794, -13.276], [7.708, 3.988, -12.937], [1.524, 1.8, -12.264], [7.69, 1.006, -11.567], [2.056, 6.884, -11.472], [6.326, 7.317, -11.055], [3.384, 9.845, -10.895], [7.459, 10.596, -10.939], [4.478, 0.764, -10.794], [4.439, 4.49, -10.175], [2.027, 3.132, -9.892], [8.64, 4.84, -9.732], [6.812, 2.906, -9.754], [1.068, 10.161, -9.356], [5.404, 10.183, -9.099], [1.904, 7.882, -7.802], [4.131, 6.135, -7.755], [0.436, 12.058, -7.746], [6.238, 7.857, -7.69], [2.445, 1.51, -7.695], [4.712, 12.16, -7.628], [6.881, 1.4, -7.576], [8.532, 6.31, -7.491], [8.716, 10.772, -5.448], [6.537, 9.228, -5.448], [8.716, 4.62, -5.448], [6.537, 3.076, -5.448], [4.358, 10.772, -5.448], [2.179, 9.228, -5.448], [4.358, 4.62, -5.448], [2.179, 3.076, -5.448], [8.716, 0.0, -3.269], [6.537, 7.684, -3.269], [8.716, 6.152, -3.269], [6.537, 1.532, -3.269], [4.358, 0.0, -3.269], [2.179, 7.684, -3.269], [4.358, 6.152, -3.269], [2.179, 1.532, -3.269], [8.716, 10.772, -1.09], [6.537, 9.228, -1.09], [8.716, 4.62, -1.09], [6.537, 3.076, -1.09], [4.358, 10.772, -1.09], [2.179, 9.228, -1.09], [4.358, 4.62, -1.09], [2.179, 3.076, -1.09], [8.716, 0.0, 1.09], [6.537, 7.684, 1.09], [8.716, 6.152, 1.09], [6.537, 1.532, 1.09], [4.358, 0.0, 1.09], [2.179, 7.684, 1.09], [4.358, 6.152, 1.09], [2.179, 1.532, 1.09], [8.716, 10.772, 3.269], [6.537, 9.228, 3.269], [8.716, 4.62, 3.269], [6.537, 3.076, 3.269], [4.358, 10.772, 3.269], [2.179, 9.228, 3.269], [4.358, 4.62, 3.269], [2.179, 3.076, 3.269], [8.716, 0.0, 5.448], [6.537, 7.684, 5.448], [8.716, 6.152, 5.448], [6.537, 1.532, 5.448], [4.358, 0.0, 5.448], [2.179, 7.684, 5.448], [4.358, 6.152, 5.448], [2.179, 1.532, 5.448], [4.365, 4.55, 7.499], [2.118, 3.143, 7.535], [2.191, 9.258, 7.593], [6.561, 3.052, 7.636], [4.418, 10.73, 7.623], [8.712, 10.753, 7.675], [8.659, 4.671, 7.68], [6.545, 9.103, 7.757], [4.418, 0.097, 9.68], [2.104, 7.683, 9.743], [2.3, 1.666, 9.713], [4.078, 5.809, 9.749], [6.593, 1.656, 9.911], [-0.01, 12.359, 9.826], [8.7, 6.083, 9.969], [6.342, 7.512, 10.109], [3.206, 3.812, 11.231], [1.977, 9.237, 11.974], [3.981, 11.055, 11.902], [8.526, 10.883, 12.106], [6.133, 9.53, 12.07], [7.307, 2.618, 12.383], [0.665, 4.59, 12.226], [3.882, 6.674, 12.809], [4.836, 3.378, 13.461], [1.785, 1.336, 13.18], [8.424, 7.467, 13.682], [6.171, 0.033, 14.293], [5.566, 8.835, 14.69], [2.354, 10.195, 15.164], [7.832, 3.564, 15.721], [3.388, 4.391, 16.422], [6.043, 4.308, 18.71], [2.071, 1.199, 16.818], [-0.557, 0.108, 17.202], [1.298, 7.345, 16.97], [6.982, 9.304, 17.596], [1.704, 10.618, 19.05], [0.283, 2.288, 19.665], [8.454, 6.398, 19.887], [5.207, 0.945, 18.624], [3.723, 6.81, 19.547], [7.843, 0.602, 24.334], [3.345, 0.625, 22.71], [1.497, 4.453, 23.69], [1.586, 8.873, 23.248], [5.764, 4.347, 22.242], [5.964, 9.46, 22.296], [0.997, 2.176, 28.077], [5.608, 3.382, 26.615], [4.741, 7.498, 26.51], [3.607, 11.373, 26.526], [9.514, 6.406, 27.452], [8.312, 9.827, 27.242]]}, "structure_relaxed_in_r2scan": {"lattice_angstrom": [[8.716, 0.0, 0.0], [0.0, 12.304, 0.0], [0.419, 0.898, 44.003]], "species": ["Ga", "Ga", "Sb", "Sb", "Ba", "Ba", "Sb", "Ba", "Ba", "Sb", "Ga", "Ba", "Ba", "Sb", "Sb", "Ba", "Sb", "Al", "Sb", "Al", "Al", "Al", "Sb", "Ga", "Ga", "Sb", "Sb", "Ga", "Sb", "Ga", "Sb", "Al", "Sb", "Al", "Sb", "Al", "Sb", "Al", "Ga", "Sb", "Ga", "Sb", "Ga", "Sb", "Ga", "Sb", "Sb", "Al", "Sb", "Al", "Sb", "Al", "Sb", "Al", "Ga", "Sb", "Ga", "Sb", "Ga", "Sb", "Ga", "Sb", "Sb", "Al", "Sb", "Al", "Sb", "Al", "Sb", "Al", "Ga", "Sb", "Ga", "Sb", "Ga", "Sb", "Ga", "Sb", "Sb", "Al", "Al", "Al", "Sb", "Sb", "Sb", "Al", "Ga", "Sb", "Sb", "Ga", "Sb", "Ga", "Ga", "Sb", "Al", "Al", "Sb", "Sb", "Al", "Al", "Sb", "Ba", "Sb", "Ba", "Ba", "Ba", "Sb", "Ba", "Ba", "Ba", "Sb", "Sb", "Ga", "Sb", "Ba", "Ba", "Ba", "Ba", "Ba", "Ba", "Ba", "Ba", "Ba", "Ba", "Ba", "Ba", "Ba", "Ba", "Ba", "Ba", "Ba", "Ba"], "cartesian_positions_angstrom": [[6.269, -0.498, -16.443], [3.851, 0.431, -15.229], [2.192, 8.016, -15.118], [6.341, 6.556, -14.584], [5.171, 9.826, -13.879], [3.72, 3.795, -14.022], [6.248, 1.104, -14.105], [1.165, 10.857, -13.349], [7.726, 3.917, -13.027], [1.514, 1.76, -12.154], [7.688, 0.989, -11.525], [2.09, 6.829, -11.641], [6.354, 7.216, -11.011], [3.352, 9.82, -10.907], [7.452, 10.534, -10.939], [4.487, 0.727, -10.853], [4.429, 4.448, -10.187], [2.043, 3.117, -9.854], [8.686, 4.836, -9.739], [6.79, 2.948, -9.789], [1.03, 10.152, -9.366], [5.373, 10.142, -9.117], [1.881, 7.931, -7.825], [4.047, 6.077, -7.785], [0.4, 12.057, -7.774], [6.168, 7.832, -7.661], [2.432, 1.501, -7.672], [4.701, 12.154, -7.642], [6.866, 1.427, -7.588], [8.506, 6.34, -7.514], [8.716, 10.772, -5.448], [6.537, 9.228, -5.448], [8.716, 4.62, -5.448], [6.537, 3.076, -5.448], [4.358, 10.772, -5.448], [2.179, 9.228, -5.448], [4.358, 4.62, -5.448], [2.179, 3.076, -5.448], [8.716, 0.0, -3.269], [6.537, 7.684, -3.269], [8.716, 6.152, -3.269], [6.537, 1.532, -3.269], [4.358, 0.0, -3.269], [2.179, 7.684, -3.269], [4.358, 6.152, -3.269], [2.179, 1.532, -3.269], [8.716, 10.772, -1.09], [6.537, 9.228, -1.09], [8.716, 4.62, -1.09], [6.537, 3.076, -1.09], [4.358, 10.772, -1.09], [2.179, 9.228, -1.09], [4.358, 4.62, -1.09], [2.179, 3.076, -1.09], [8.716, 0.0, 1.09], [6.537, 7.684, 1.09], [8.716, 6.152, 1.09], [6.537, 1.532, 1.09], [4.358, 0.0, 1.09], [2.179, 7.684, 1.09], [4.358, 6.152, 1.09], [2.179, 1.532, 1.09], [8.716, 10.772, 3.269], [6.537, 9.228, 3.269], [8.716, 4.62, 3.269], [6.537, 3.076, 3.269], [4.358, 10.772, 3.269], [2.179, 9.228, 3.269], [4.358, 4.62, 3.269], [2.179, 3.076, 3.269], [8.716, 0.0, 5.448], [6.537, 7.684, 5.448], [8.716, 6.152, 5.448], [6.537, 1.532, 5.448], [4.358, 0.0, 5.448], [2.179, 7.684, 5.448], [4.358, 6.152, 5.448], [2.179, 1.532, 5.448], [4.356, 4.588, 7.527], [2.129, 3.138, 7.554], [2.194, 9.252, 7.612], [6.553, 3.073, 7.635], [4.415, 10.748, 7.624], [8.703, 10.75, 7.658], [8.672, 4.68, 7.666], [6.528, 9.104, 7.763], [4.42, 0.092, 9.698], [2.093, 7.709, 9.778], [2.3, 1.649, 9.732], [4.063, 5.824, 9.814], [6.595, 1.661, 9.898], [-0.023, 12.343, 9.806], [8.688, 6.1, 9.954], [6.309, 7.497, 10.096], [3.163, 3.803, 11.243], [1.963, 9.295, 11.993], [3.968, 11.068, 11.931], [8.473, 10.863, 12.055], [6.073, 9.48, 12.105], [7.28, 2.64, 12.368], [0.611, 4.54, 12.118], [3.723, 6.652, 12.977], [4.81, 3.344, 13.424], [1.713, 1.282, 13.234], [8.388, 7.434, 13.532], [6.194, 0.033, 14.306], [5.591, 8.807, 14.734], [2.371, 10.054, 15.349], [7.872, 3.642, 15.767], [3.443, 4.195, 16.487], [6.071, 4.272, 18.739], [2.012, 1.14, 16.827], [-0.543, 0.133, 17.181], [1.268, 6.96, 16.69], [7.203, 9.267, 17.562], [1.471, 10.903, 19.414], [0.219, 2.276, 19.732], [8.6, 6.334, 19.795], [5.24, 0.845, 18.718], [3.851, 6.998, 19.196], [7.872, 0.568, 24.182], [3.451, 0.712, 22.893], [1.463, 4.539, 23.747], [1.708, 8.805, 23.248], [5.582, 4.596, 22.216], [6.094, 9.413, 22.257], [1.071, 2.206, 27.896], [5.763, 3.387, 26.507], [4.797, 7.53, 26.55], [3.689, 11.386, 26.557], [9.424, 6.46, 27.441], [8.363, 9.896, 27.138]]}}], "notes_on_the_results": {"notes": ["in cell 1 the two interfaces together are rich in the semiconductor's anions, as the search could choose among a face's endings and add atoms; a real contact with fewer to draw on could have another barrier", "at electron barriers under 0.15 eV the Fermi level is inside r²SCAN's own conduction band, whose electrons may hold the barrier up", "in all of its cells the two crystals have mixed, so the interface isn't abrupt: the barrier there is that of the mixed layer found, and not of the contact's own crystal and face, and the interface energy includes the heat of that reaction, as far as this thin cell and short search let it go", "the search could add or remove atoms at the chemical potentials given, as if from a reservoir, and the interface energy includes what that gained; had the two crystals been their only source, with pure elements left over or the alloy's proportions shifted, the same cells would give −1.90 J/m², or less if those elements reacted in turn", "in cell 2 the thin contact has sheared, changed its structure or lost its order, as most atoms in its middle have left its crystal's sites, and the interface energy includes what that gained"]}, "run_times": ["structure search with the learned potential PET-MAD, 2 runs (97 to 132 atoms): 331 to 679 s each on 16 vCPUs (AMD EPYC, Intel Xeon).", "r²SCAN relaxation in our DFT code, 2 runs (97 to 132 atoms): 138 to 570 s each on 16 vCPUs (Intel Xeon).", "r²SCAN single point in our DFT code (97 atoms): 577 s on 16 vCPUs (AMD EPYC).", "r²SCAN single point in our DFT code (132 atoms): 161 s on 60 vCPUs (AMD EPYC)."]}